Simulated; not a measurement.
{"formula": "MgNiCuGa", "space_group": "F-43m", "property": "orbital make-up of the electronic states", "method": {"name": "r²SCAN, with Löwdin's projections of the states", "program": "our DFT code", "known_error": "In our tests on 61 crystals, our DFT code and VASP agreed within 0.05 eV on a centre and 1 point on a share nine times in ten, but another choice of orbitals often changes a share by 10 to 60% of itself, and typically moves a centre by 0.1 eV, or by 0.3 for an early metal's d and 0.7 for a metal's p."}, "notes": ["Our DFT code projects the states on free atoms' orbitals, made orthogonal by Löwdin's method, and our own script averages over energy, so counts and shares are approximate.", "A shell's centre is the mean energy of the middle 80% of its filled states, over all its element's atoms, and its marks are the means around their 10% and 90% points. Its count includes its share of the bonds, so a formally empty shell has one too.", "Energies are from the Fermi level, and states are counted down to −12 eV, or −17 for Ga 4s and Ga 4p. A shell may have gaps between its marks, so its centre is a mean and needn't be a level. Weight in a distant band can pull a mark far out, and the centre too.", "Densities of states are of both spins, and are converged to about 5%, except beside narrow peaks and in dips. Those at the Fermi level are averaged over about 0.1 eV, so beside a steep edge they take in its tail.", "The rest of the states lies in shells that aren't named, such as most elements' outer s, or in no orbital, as between the atoms. Most metals' empty p shells aren't projected on, so their neighbours' counts and shares take in part of that weight."], "values": {"filled_shells": {"Ni 3d": {"electrons_per_atom": 9.0, "centre_eV": -1.74, "lower_mark_eV": -3.0, "upper_mark_eV": -0.8}, "Cu 3d": {"electrons_per_atom": 9.8, "centre_eV": -3.61, "lower_mark_eV": -4.4, "upper_mark_eV": -2.5}, "Ga 4s": {"electrons_per_atom": 1.4, "centre_eV": -7.29, "lower_mark_eV": -9.4, "upper_mark_eV": -2.8}, "Ga 4p": {"electrons_per_atom": 3.1, "centre_eV": -3.57, "lower_mark_eV": -6.4, "upper_mark_eV": -0.7}}, "states_at_the_fermi_level_per_eV_per_atom": 0.36, "mean_states_per_eV_per_atom_in_ranges_from_the_fermi_level": {"−1.5 to 0 eV": 0.67, "−0.3 to 0 eV": 0.4, "0 to 0.3 eV": 0.33, "0 to 1.5 eV": 0.25}, "shares_at_the_fermi_level_percent": {"Ni 3d": 39, "Ga 4p": 32, "Cu 3d": 6, "Ga 4s": 5, "the rest": 18}, "states_at_the_fermi_level_per_eV_per_atom_of_its_element": {"Ni 3d": 0.56, "Cu 3d": 0.09, "Ga 4s": 0.067, "Ga 4p": 0.46}}, "structure": {"cell": {"a": 5.939}, "sites": [["Mg", "4a", 0, 0, 0], ["Ni", "4c", 0.25, 0.25, 0.25], ["Cu", "4d", 0.75, 0.75, 0.75], ["Ga", "4b", 0.5, 0.5, 0.5]], "relaxed_in": "r²SCAN", "starting_structure": "a calculated one from the Open Quantum Materials Database"}, "ground_state": {"method": "r²SCAN", "program": "our DFT code", "energy_above_hull_meV_per_atom": 84, "magnetic_order": "none"}, "notes_on_the_results": {"notes": ["Within 1.5 eV of the Fermi level the density of states, per eV and atom and averaged over about 0.1 eV, is highest (2.34) at the lower end of that range. Within 1.5 eV of the Fermi level it is lowest (0.17) at +1.45 eV."]}, "run_times": {"this_property": ["Our DFT code, r²SCAN single point with density of states (4 atoms, 10×10×10 k-mesh, 19×19×19 k-mesh for the density of states): 16 s on 4 vCPUs (AMD EPYC)."]}}